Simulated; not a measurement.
{"formula": "La3NbO7", "space_group": "Cmcm", "property": "effective masses", "method": {"name": "r²SCAN without spin–orbit coupling or phonons, as the bare bands' conductivity masses, averaged over each edge's carriers at 300 K", "program": "The DFT code and BoltzTraP2 26.3.1", "known_error": "In our tests against HSE06 with spin–orbit coupling, r²SCAN's mean masses were 8% off for the electrons of 12 semiconductors and 13% off for the holes of nine, which were mostly too light."}, "notes": ["A carrier's mass is the harmonic mean over directions.", "The distance to the next band is the least at one k-point, among the states within 0.1 eV of the edge.", "Coordinates of k are in the reciprocal axes of the conventional cell.", "The remaining notes are on the crystal's structure and ground state.", "A measured crystal that otherwise matches it is reported with a distortion to a lower symmetry, which the calculated one lacks.", "In a wide-gap oxide of Ti, V, Nb, Ta, Mo or W, the gap in r²SCAN is typically 0 to 15% below the measured edge of absorption, by our tests."], "values": {"electron_mass_mₑ": 2.0, "electron_masses_by_direction_mₑ": {"along c": 0.76, "along a": 7.0, "along b": 13}, "electron_density_of_states_mass_mₑ": 4.7, "effective_density_of_conduction_states_at_300_K_per_cm3": 2.6e+20, "conduction_bottom_at": "Γ", "distance_to_the_next_conduction_band_eV": 0.23, "hole_mass_mₑ": 2.2, "hole_masses_by_direction_mₑ": {"along b": 1.1, "along a": 3.7, "along c": 5.5}, "hole_density_of_states_mass_mₑ": 2.9, "effective_density_of_valence_states_at_300_K_per_cm3": 1.2e+20, "valence_top_at": "zone-boundary point k = (1, 0, 0)", "distance_to_the_next_valence_band_eV": 0.03}, "structure": {"cell": {"a": 11.194, "b": 7.56, "c": 7.785}, "sites": [["La", "4a", 0, 0, 0], ["La", "8g", 0.2257, 0.3004, 0.25], ["Nb", "4b", 0, 0.5, 0], ["O", "4c", 0, 0.435, 0.25], ["O", "8g", 0.1301, 0.0254, 0.25], ["O", "16h", 0.1244, 0.3149, 0.534]], "relaxed_in": "r²SCAN", "starting_structure": "a calculated one from the Materials Project"}, "ground_state": {"method": "r²SCAN", "program": "dft", "energy_above_hull_meV_per_atom": 0, "magnetic_order": "none"}, "run_times": {"this_property": ["r²SCAN single point with band energies, 5 runs (22 atoms, 36 k-points): from 11 s (bands at 39 k-points) to 44 s (bands at 320 k-points) on 16 vCPUs, summing to 2.3 min.", "BoltzTraP2, band interpolation and Boltzmann transport (22 atoms, 8 bands, 492 irreducible k-points): 5 s on 4 vCPUs (AMD EPYC).", "Together these used 37 vCPU-minutes."]}}